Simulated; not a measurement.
{"formula": "Mg8NiAu2", "space_group": "C2/m", "property": "orbital make-up of the electronic states", "method": {"name": "r²SCAN, with Löwdin's projections of the states", "program": "our DFT code", "known_error": "In our tests on 61 crystals, our DFT code and VASP agreed within 0.05 eV on a centre and 1 point on a share nine times in ten, but another choice of orbitals often changes a share by 10 to 60% of itself, and typically moves a centre by 0.1 eV, or by 0.3 for an early metal's d and 0.7 for a metal's p."}, "notes": ["Our DFT code projects the states on free atoms' orbitals, made orthogonal by Löwdin's method, and our own script averages over energy, so counts and shares are approximate.", "A shell's centre is the mean energy of the middle 80% of its filled states, over all its element's atoms, and its marks are the means around their 10% and 90% points. Its count includes its share of the bonds, so a formally empty shell has one too.", "Energies are from the Fermi level, and states are counted down to −12 eV. A shell may have gaps between its marks, so its centre is a mean and needn't be a level. Weight in a distant band can pull a mark far out, and the centre too.", "Densities of states are of both spins, and are converged to about 5%, except beside narrow peaks and in dips. Those at the Fermi level are averaged over about 0.1 eV, so beside a steep edge they take in its tail.", "These states are calculated without spin–orbit coupling, which would split Au 5d."], "caution": "Some of these results are doubtful; see the notes after them.", "structure": {"cell": {"a": 15.228, "b": 4.582, "c": 6.438, "beta": 112.48}, "sites": [["Mg", "4i", 0.1008, 0, 0.4288], ["Mg", "4i", 0.1591, 0, 0.9337], ["Mg", "4i", 0.3096, 0, 0.7342], ["Mg", "4i", 0.4797, 0, 0.2137], ["Ni", "2a", 0, 0, 0], ["Au", "4i", 0.3205, 0, 0.3192]], "relaxed_in": "r²SCAN", "starting_structure": "a calculated one from the Alexandria database"}, "values": {"filled_shells": {"Ni 3d": {"electrons_per_atom": 9.2, "centre_eV": -1.49, "lower_mark_eV": -2.0, "upper_mark_eV": -0.9}, "Au 5d": {"electrons_per_atom": 9.8, "centre_eV": -5.25, "lower_mark_eV": -5.6, "upper_mark_eV": -4.7}}, "states_at_the_fermi_level_per_eV_per_atom": 0.35, "mean_states_per_eV_per_atom_in_ranges_from_the_fermi_level": {"−1.5 to 0 eV": 0.58, "−0.3 to 0 eV": 0.39, "0 to 0.3 eV": 0.33, "0 to 1.5 eV": 0.31}, "shares_at_the_fermi_level_percent": {"Ni 3d": 13, "Au 5d": 2, "the rest": 86}, "states_at_the_fermi_level_per_eV_per_atom_of_its_element": {"Ni 3d": 0.49, "Au 5d": 0.032}}, "ground_state": {"method": "r²SCAN", "program": "our DFT code", "energy_above_hull_meV_per_atom": 54, "magnetic_order": "none"}, "notes_on_the_results": {"notes": ["Within 1.5 eV of the Fermi level the density of states, per eV and atom and averaged over about 0.1 eV, is highest (1.38) at the lower end of that range. Within 1.5 eV of the Fermi level it is lowest (0.28) at +1.40 eV.", "The rest of the states lies in shells that aren't named, such as most elements' outer s, or in no orbital, as between the atoms. At the Fermi level it is so large that the named shells are a poor description. Most metals' empty p shells aren't projected on, so their neighbours' counts and shares take in part of that weight."]}, "run_times": {"this_property": ["Our DFT code, r²SCAN single point with density of states (11 atoms, 384 k-points, 2,475-point k-mesh for the density of states): 91 s on 16 vCPUs (Intel Xeon)."]}}